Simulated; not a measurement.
{"formula": "Sc5Fe2Te2", "space_group": "Cmcm", "property": "electric field gradients and quadrupole couplings", "method": {"name": "r²SCAN", "program": "dft", "known_error": "In our tests on 74 crystals, none a known magnet or with a U, 83 quadrupole couplings lay typically 10% from the measured ones, but small ones can be far off, and in four salts with nearly degenerate d orbitals Fe's Mössbauer splittings were mostly 1.6 to 3 times too large."}, "notes": ["The gradients are for atoms at rest. Vzz is the tensor's principal value of largest size. A coupling is the size of eQVzz/h, for the isotope's tabulated quadrupole moment Q (Stone, IAEA, INDC(NDS)-0833, 2021). A site's number counts its element's sites in the structure's order.", "Spin–orbit coupling is left out, which can move the gradients at and beside Te. In our tests it moved some heavy elements' by next to nothing, and Bi's in Bi₂Se₃ by over half.", "The gradients are those of the magnetic state, whose order, uneven filling of the orbitals or slight distortion can give a site a gradient or an asymmetry that the structure's symmetry forbids. Where it makes a site's atoms differ, the largest is given. An NQR line leaves out the hyperfine field of that order, which would split it.", "The remaining notes are on the crystal's structure and ground state.", "r²SCAN can give a metal moments that are too large, or that the real one lacks, and can choose the wrong order."], "caution": "Some of these results are doubtful; see the notes after them.", "values": {"sites": {"Sc1": {"Vzz_1e21_V_per_m2": 3.5, "asymmetry": 0.52, "Vzz_axis": "along c (towards a neighbouring Te)", "isotope": "45Sc", "quadrupole_coupling_size_MHz": 18.6, "highest_NQR_line_MHz": 3.88}, "Sc2": {"Vzz_1e21_V_per_m2": -1.82, "asymmetry": 0.48, "Vzz_axis": "at 44° to its shortest bond (to Fe)", "isotope": "45Sc", "quadrupole_coupling_size_MHz": 9.7, "highest_NQR_line_MHz": 2.03}, "Sc3": {"Vzz_1e21_V_per_m2": -2.43, "asymmetry": 0.73, "Vzz_axis": "at 16° to its shortest bond (to Fe)", "isotope": "45Sc", "quadrupole_coupling_size_MHz": 12.9, "highest_NQR_line_MHz": 2.62}, "Fe1": {"Vzz_1e21_V_per_m2": 3.07, "asymmetry": 0.43}, "Fe2": {"Vzz_1e21_V_per_m2": 3.45, "asymmetry": 0.28}, "Te": {"Vzz_1e21_V_per_m2": 6.4, "asymmetry": 0.28}}}, "structure": {"cell": {"a": 3.788, "b": 14.229, "c": 14.288}, "sites": [["Sc", "4c", 0, 0.1117, 0.25], ["Sc", "8f", 0, 0.2416, 0.6307], ["Sc", "8f", 0, 0.471, 0.1235], ["Fe", "4c", 0, 0.326, 0.25], ["Fe", "4c", 0, 0.9142, 0.25], ["Te", "8f", 0, 0.1211, 0.0395]], "relaxed_in": "r²SCAN", "starting_structure": "a guess, made by putting other elements into another crystal's structure, and relaxing or resizing it with learned potentials"}, "ground_state": {"method": "r²SCAN", "program": "dft", "energy_above_hull_meV_per_atom": 63, "magnetic_order": "antiferromagnetic", "kind_of_order_is_decided_in_this_method": false}, "notes_on_the_results": {"notes": ["At Fe1, Fe2 and Te, a coarser mesh of k-points may change the gradient by up to a quarter, or by 0.04 × 10²¹ V/m² where it is small.", "The remaining notes are on the crystal's structure and ground state.", "The magnetic order is undecided, since the lowest states are too close to rank with confidence."]}, "run_times": {"this_property": ["r²SCAN single point with electric field gradients, 2 runs (36 atoms, spin-polarised): 79 s (99 k-points) and 2.4 min (126 k-points) on 16 vCPUs (AMD EPYC)."]}}